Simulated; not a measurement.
{"title": "ClF₃ breaking its Cl–F bond, on a free monolayer of MoS₂, with one top S in 16 missing", "sort": "an etchant's dissociation", "process": "chemical etching, by neutral molecules or atoms in a vacuum, with no ions, light or solvent", "equation": "the surface + ClF₃(g) → ClF₂ (near the surface, with no covalent bond to it) + F (on 3 Mo), where the ClF₂ is held as an anion, with a Bader charge of -0.8", "notation": "A star marks an atom that is bound to the rest of the solid, a dot a dangling bond, and (g) one molecule or atom in the gas.", "surface": "a free monolayer of MoS₂, with one top S in 16 missing.", "molecules": ["ClF₃, chlorine trifluoride"], "series": [{"series": "A molecule breaks one of its bonds on a bare surface (the surface: a free monolayer of MoS₂, with one top S in 16 missing)", "what_changes": "the etchant", "here": "ClF₃"}, {"series": "A molecule breaks one of its bonds on a bare surface (the etchant: ClF₃)", "what_changes": "the surface and its site", "here": "a free monolayer of MoS₂, with one top S in 16 missing"}], "method": {"slab": "The sheet has the bulk crystal's lattice, and one atom is held so that it can't drift. For this record DFT relaxed all but the 1 held atoms of the slab's 47 (Mo₁₆S₃₁), in a periodic cell of 12.69 by 12.69 Å at 120° (1.40 nm²) that is 20 Å high. The cell's sides and the held atoms' places were set beforehand, with our DFT code, another plane-wave PAW code.", "dft": "Plane-wave PAW DFT in VASP 6.6.1, with a cutoff of 500 eV, a 2×2 mesh of k-points shifted from Γ by 0.5 and 0.5 of a step, Gaussian smearing of 0.01 eV and a dipole correction. Each gas is one molecule in a box, at the same cutoff. The PAW datasets are VASP's Cl_h, F_GW_new, Mo_sv_GW and S_h, whose projectors are applied in real space on slabs. Structures were converged on r²SCAN+rVV10's own forces, to 0.03 eV/Å unless a doubt says otherwise, by our optimiser, in which a learned potential only chooses the next point. Each energy is then a single point from a fresh start, with its total moment held at a whole number. Where a closed shell on a slab had orbitals that polarise easily, or a narrow gap, a start with opposed moments was tried too, and a triplet if that won, if the gap was narrow or, in r²SCAN+rVV10, if one atom had filled and empty levels close together. A molecule with a small gap was tried at other total moments. Other methods began from r²SCAN+rVV10's moments, and on a slab kept an open shell's total. The lowest state is given, and that search can miss a lower one. The values in HSE06-D3(BJ), rev-vdW-DF2 and RPBE are such single points on r²SCAN+rVV10's structures, and not those methods' own minima or saddles. RPBE has no dispersion term, so can put a state that dispersion binds, as it does a large adsorbed molecule, far too high. Short launches in RPBE start each run, seed its spins, and print the charges of r²SCAN+rVV10's orbitals, which they then hold still. Their energies and forces, of which VASP can warn, aren't used. HSE06's exact exchange is on VASP's coarser grid (PRECFOCK = Fast), which by an estimate puts about 1% of such cases off by 0.02 to 0.05 eV, or over 10% of a small value.", "search": "Paths were searched with the potential PET-MAD (PET-MAD-S 1.6, learned from r²SCAN without spin), with D3(BJ) added. From 16 choices of reacting atoms it relaxed 103 poses with the bonds half made, tried to climb from 16 of them to saddles, and drove the bonds from 10 other starts, and found 11 paths, repeats included. The choices were of these sorts: with only F drawn to Mo; with F drawn to Mo and Cl to S; with F drawn to Mo and Cl to Mo. One of the lowest paths was then tried in DFT. A lower path, or another reaction altogether, may exist. Any barrier between the gas and the path's start wasn't searched for in DFT. Beside those counts, a second search from 33 new starts, with another learned potential, offered DFT no further path. The lowest product was sought from poses of the whole gas, and then by 211 relaxations in another learned potential, with the fragments set down at random sites or as in like cases' products. DFT relaxed 2 of the forms that those searches gave. The times that are listed leave out those searches' runs on the potentials.", "zero_point_terms": "They are harmonic, from the vibrations of 11 atoms at and around the reacting bonds, with all the others held. DFT's are from central differences of 0.03 Å, which soften the turning of an X–H, so that a free H₂'s or HF's reads up to about 200i cm⁻¹. "}, "known_errors": ["This sort of step hasn't been checked against measurements. Where 17 saddles from the same search were set against experiments, mostly for small molecules on silicon and metals, r²SCAN+rVV10's energy from the gas was off by 0.38 eV on average (70% of their mean size), and too low in 16. These checks, and any counts of repeated searches, are from calculations in our DFT code, another code. The quickest 26 of 28 steps that were searched afresh in both codes had the same sort of outcome, though in one a search found only a part of the path. Their r²SCAN+rVV10 barriers and other energies differed by a mean 0.018 eV (under 2%), and by at most 0.05 eV but for two reaction energies (0.13 and 0.28 eV), whose searches probably found different products. The other 2 weren't compared.", "In a random 44 steps with a whole barrier, a harder search from another seed moved that by a mean 0.04 eV (3%), and lowered no highest saddle by over 0.05 eV, but in two it found only a barrier 0.3 or 0.5 eV (5 or 48%) higher. Of eight with a partial or stray path, it lowered one by 1.05 eV (75% of those barriers' mean). Of 11 with no barrier, it gave a saddle in one. ", "Energies are electronic ones, extrapolated to no smearing, with no zero-point, thermal or entropy terms and no spin–orbit coupling. They hold for this slab and coverage, and the slab's size wasn't varied for this case."], "reacting_bonds": {"mechanism_searched": "One Cl–F bond parts. The halves were drawn towards open atoms of the surface, but are free to end anywhere, or to part further.", "site_and_mechanism": "with F drawn to Mo and Cl to S", "bonds_to_break": ["F50–Cl48"], "pairs_that_the_search_drew_together": ["Mo20–F50", "S33–Cl48"]}, "outcome": "No barrier was found along this path. DFT followed it downhill to the reacted state. It starts 0.16 eV below the reactants apart, with the gas's nearest atom 4.0 Å from one of the surface's. The gas can also stay whole, as the adsorbed complex, and the barrier from that is unknown.", "values": [{"quantity": "barrier from the path's start to its end", "definition": "No saddle was found, in r²SCAN+rVV10. The other methods didn't test that.", "eV": {"r²SCAN+rVV10": 0.0}}, {"quantity": "adsorption energy", "definition": "The energy of the adsorbed complex less that of the reactants apart. It's negative where the gas binds, before it reacts. Only places near the reacting sites were searched.", "eV": {"r²SCAN+rVV10": -0.42, "HSE06-D3(BJ)": -0.32, "rev-vdW-DF2": -0.46, "RPBE": 0.04}, "agreement": "The slab's 3 methods with dispersion agree on the sign, and span 0.14 eV, or 33% of r²SCAN+rVV10's value. RPBE, without dispersion, has the opposite sign to r²SCAN+rVV10.", "zero_point_term_to_add_eV": {"r²SCAN+rVV10": 0.0}}, {"quantity": "reaction energy", "definition": "The energy of the path's end less that of the reactants apart. It's negative where the step releases energy. The product is the minimum in which this path ends, and may not be the lowest.", "eV": {"r²SCAN+rVV10": -4.15, "HSE06-D3(BJ)": -3.82, "rev-vdW-DF2": -3.94, "RPBE": -2.85}, "agreement": "The slab's 3 methods with dispersion agree on the sign, and span 0.33 eV, or 8% of r²SCAN+rVV10's value. RPBE, without dispersion, has the same sign as r²SCAN+rVV10.", "zero_point_term_to_add_eV": {"r²SCAN+rVV10": 0.0}}], "notes": ["A separate search over sites and conformers found no product of this equation alone that lies more than 0.05 eV below this path's."], "states": {"about": "All of these are r²SCAN+rVV10's, unless a key names another method. An atom's number is its place in the cell, and a bonded neighbour is any atom within about 1.3 times the sum of the covalent radii, which at a saddle can be a mere contact. Energies count from the surface before the step, with any arriving gas far away. A slab's gap and edges are those of the whole thin slab at its k-points, surface states and underside included, so they aren't the material's own. Those points omit Γ, so they can overstate even the slab's gap, and serve only to compare states. Where a molecule has no bound empty level, its LUMO is a state of its box. The dipole is the whole cell's, and is positive where its positive end is on top. Bader's charges are from VASP's smooth valence density, in basins that critic2 found, and in tests lay up to 0.23 e from those of our DFT code (about 6% of Si's, and 10% of H's). ", "in_order": [{"state": "the surface before the step", "is": "a minimum", "bonded_neighbours_Å": {"Mo20": "S16 2.37, S4 2.39, S1 2.39, S33 2.39, S36 2.39", "S33": "Mo17 2.39, Mo20 2.39, Mo21 2.43"}, "bader_charges_e": {"Mo20": 1.14, "S33": -0.67}, "gap_eV": {"r²SCAN+rVV10": 1.22, "HSE06-D3(BJ)": 1.68}, "band_edges_from_the_vacuum_eV": {"r²SCAN+rVV10": {"highest_filled": -6.07, "lowest_empty": -4.85}, "HSE06-D3(BJ)": {"highest_filled": -6.28, "lowest_empty": -4.6}}, "dipole_e_Å": 0.0}, {"state": "the arriving gas", "is": "a molecule of ClF₃", "lengths_Å": {"F50–Cl48": 1.61}, "bonded_neighbours_Å": {"Cl48": "F50 1.61, F49 1.72, F51 1.72", "F50": "Cl48 1.61"}, "bader_charges_e": {"Cl48": 1.3, "F50": -0.36}, "homo_lumo_gap_eV": {"r²SCAN+rVV10": 3.45, "HSE06-D3(BJ)": 5.15}}, {"state": "the adsorbed complex", "is": "a minimum off the path, the lowest that was found with the gas whole, which may lie at another site", "energy_eV": -0.42, "lengths_Å": {"F50–Cl48": 1.65, "Cl48–S36": 2.75, "F49–S36": 3.19}, "bonded_neighbours_Å": {"S36": "Mo19 2.38, Mo20 2.39, Mo24 2.42", "Cl48": "F50 1.65, F51 1.73, F49 1.77", "F49": "Cl48 1.77", "F50": "Cl48 1.65"}, "bader_charges_e": {"S36": -0.66, "Cl48": 1.18, "F49": -0.52, "F50": -0.37, "sum over the atoms from the gas": -0.19}, "gap_eV": {"r²SCAN+rVV10": 1.19, "HSE06-D3(BJ)": 1.65}, "dipole_e_Å": -0.35}, {"state": "the path's start", "is": "no minimum, but the point from which DFT's free relaxation began, as the potential's search placed it", "energy_eV": -0.16, "lengths_Å": {"F50–Cl48": 1.61, "Mo20–F50": 4.86, "S33–Cl48": 4.18}}, {"state": "the path's end", "is": "a minimum", "energy_eV": -4.15, "lengths_Å": {"F50–Cl48": 2.77, "Mo20–F50": 2.16, "S33–Cl48": 3.91}, "bonded_neighbours_Å": {"Mo20": "F50 2.16, S4 2.38, S1 2.38, S33 2.39, S36 2.40, S16 2.41", "S33": "Mo20 2.39, Mo17 2.40, Mo21 2.42", "Cl48": "F51 1.85, F49 1.89", "F50": "Mo31 2.16, Mo20 2.16, Mo32 2.17"}, "bader_charges_e": {"Mo20": 1.37, "S33": -0.6, "Cl48": 0.31, "F50": -0.69, "sum over the atoms from the gas": -1.51}, "gap_eV": {"r²SCAN+rVV10": 0.87, "HSE06-D3(BJ)": 1.74}, "dipole_e_Å": -1.06, "other_bonds_since_the_reactants": "Mo31–F50 and Mo32–F50 formed"}]}, "structures": {"about": "Positions in Å of the reacting groups and the atoms that hold them, with the vacuum along +z. The minima and saddles are r²SCAN+rVV10's. The slab is periodic in its plane, so two bonded atoms may be printed a cell apart.", "the path's start": "S1 -4.76 11.91 6.05; S4 -3.19 9.20 6.07; S16 -6.36 9.17 6.01; Mo17 -6.36 12.81 7.62; Mo20 -4.82 10.07 7.58; Mo21 -3.20 12.83 7.65; Mo31 -6.36 7.40 7.59; Mo32 -7.90 10.07 7.58; S33 -4.82 11.85 9.17; S36 -3.28 9.17 9.18; Cl48 -5.43 11.00 13.22; F49 -3.73 10.83 13.04; F50 -5.60 9.64 12.36; F51 -7.14 11.05 13.34", "the path's end": "S1 -4.76 11.91 6.05; S4 -3.19 9.19 6.05; S16 -6.37 9.17 6.00; Mo17 -6.37 12.80 7.60; Mo20 -4.79 10.08 7.57; Mo21 -3.20 12.83 7.64; Mo31 -6.37 7.35 7.57; Mo32 -7.96 10.08 7.57; S33 -4.81 11.86 9.17; S36 -3.25 9.18 9.17; Cl48 -7.09 9.58 11.38; F49 -5.47 8.65 11.07; F50 -6.37 9.17 8.73; F51 -8.68 10.49 11.59"}, "run_times": ["search for the step's paths with the learned potential PET-MAD and D3(BJ) (51 atoms): 487 s on 16 vCPUs (AMD EPYC).", "starts for a second search with the learned potential PET-MAD and D3(BJ) (51 atoms): 151 s on 8 vCPUs (AMD EPYC).", "searches for saddles and their ends with a learned potential, and not DFT (51 atoms): 24 s on one shared H100.", "r²SCAN+rVV10 relaxation in VASP, with the learned potential PET-MAD choosing the steps, 4 runs (47 to 51 atoms): 423 to 1,981 s each on 32 vCPUs (AMD EPYC, Intel Xeon).", "r²SCAN+rVV10 single point in VASP, after a rough start in RPBE, 6 runs (47 to 51 atoms): 1,432 to 2,903 s each on 32 vCPUs (AMD EPYC, Intel Xeon).", "r²SCAN+rVV10 relaxation of a molecule in VASP, with the learned potential PET-MAD choosing the steps (4 atoms): 225 s on 8 vCPUs (Intel Xeon).", "r²SCAN+rVV10 single point of a molecule in VASP, after a rough start in RPBE (4 atoms): 160 s on 8 vCPUs (AMD EPYC).", "r²SCAN+rVV10 search for saddles and their ends in VASP, with the learned potential PET-MAD choosing the steps (51 atoms): 4,205 s on 32 vCPUs (Intel Xeon).", "rev-vdW-DF2 single point of a molecule in VASP, after a rough start in RPBE (4 atoms): 90 s on 8 vCPUs (AMD EPYC).", "RPBE single point of a molecule in VASP, after a rough start in RPBE (4 atoms): 54 s on 8 vCPUs (AMD EPYC).", "HSE06-D3(BJ) single point of a molecule in VASP, after a rough start in RPBE (4 atoms): 32 s on 8 vCPUs (AMD EPYC).", "rev-vdW-DF2 single point in VASP, after a rough start in RPBE, 3 runs (47 to 51 atoms): 632 to 904 s each on 16 vCPUs (AMD EPYC).", "RPBE single point in VASP, after a rough start in RPBE, 3 runs (47 to 51 atoms): 469 to 866 s each on 16 vCPUs (AMD EPYC).", "HSE06-D3(BJ) single point in VASP, after a rough start in RPBE, 3 runs (47 to 51 atoms): 4,076 to 42,812 s each on 32 vCPUs (AMD EPYC, Intel Xeon).", "r²SCAN+rVV10 force constants by finite differences in VASP, 3 runs (47 to 51 atoms): 4,784 to 6,676 s each on 32 vCPUs (AMD EPYC).", "r²SCAN+rVV10 force constants by finite differences in VASP (4 atoms): 661 s on 8 vCPUs (AMD EPYC)."]}